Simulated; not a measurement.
{"formula": "Cs2NaGdF6", "space_group": "Fm-3m", "property": "effective masses", "method": {"name": "r²SCAN without spin–orbit coupling or phonons, as the bare bands' conductivity masses, averaged over each edge's carriers at 300 K", "program": "The DFT code and BoltzTraP2 26.3.1"}, "notes": ["The distance to the next band is the least at one k-point, among the states within 0.1 eV of the edge.", "A density-of-states mass is that of one band with both spins which would hold as many carriers.", "Spin–orbit coupling on its heavy atoms can change the masses markedly.", "The moments are held in their order, which a real crystal may have lost at 300 K. Another order, even of nearly the same energy, can halve or double a heavy mass.", "Values are capped at 50 mₑ. A heavier mass is only rough, and the interpolation's noise can make it far too light.", "The remaining notes are on the crystal's structure and ground state.", "The gap of a halide in r²SCAN is typically 25 to 35% too narrow, by our tests.", "r²SCAN can choose the wrong magnetic order, or give one to a crystal that really has none."], "caution": "Some of these results are doubtful; see the notes after them.", "values": {"electron_mass_mₑ": "over 50", "electron_density_of_states_mass_mₑ": 33, "effective_density_of_conduction_states_at_300_K_per_cm3": 4.9e+21, "conduction_bottom_at": "L", "distance_to_the_next_conduction_band_of_its_spin_eV": 0.14, "distance_to_the_conduction_bottom_of_the_other_spin_eV": 0.86, "hole_mass_mₑ": 22, "hole_density_of_states_mass_mₑ": 21, "effective_density_of_valence_states_at_300_K_per_cm3": 2.4e+21, "valence_top_at": "Γ", "distance_to_the_next_valence_band_of_its_spin_eV": 0.0, "distance_to_the_valence_top_of_the_other_spin_eV": 0.78}, "structure": {"cell": {"a": 9.088}, "sites": [["Cs", "8c", 0.25, 0.25, 0.25], ["Na", "4a", 0, 0, 0], ["Gd", "4b", 0.5, 0.5, 0.5], ["F", "24e", 0.2559, 0, 0]], "relaxed_in": "r²SCAN", "starting_structure": "a calculated one from the Open Quantum Materials Database"}, "ground_state": {"method": "r²SCAN", "program": "dft", "energy_above_hull_meV_per_atom": 0, "magnetic_order": "ferromagnetic", "kind_of_order_is_decided_in_this_method": false}, "notes_on_the_results": {"notes": ["Electrons, whose edge lies at L: 10000 mₑ in all directions. Their density-of-states mass, that of one band with both spins which would hold as many carriers as all their valleys do, is 33.4 mₑ. At the edge's own wavevector, the next band of its spin lies 0.15 eV higher. Among the states within 0.1 eV of the edge, that vertical distance falls to about 0.14 eV. The other spin's edge lies about 0.86 eV higher.", "Three bands of one spin meet at the valence top, to within 5 meV.", "HSE06 puts the conduction bottom at Γ, so the electrons' masses may differ from these.", "The conduction bottom is probably gadolinium's empty 4f level, as it chiefly was in 161 of the 162 similar crystals with such heavy electrons whose edges we analysed. The electrons' masses then depend strongly on where that level falls, and in one repeat a second code's was nearly three times as heavy.", "The remaining notes are on the crystal's structure and ground state.", "The magnetic order is undecided, since the lowest states are too close to rank with confidence."], "on_the_method": {"known_error": "We have no test on magnets or on bands as narrow as its electrons' and holes', whose masses depend strongly on the functional, and whose real carriers often hop as small polarons."}}, "run_times": {"this_property": ["r²SCAN single point with band energies (10 atoms, 6×6×6 k-mesh, bands at 20 k-points, spin-polarised): 21 s on 4 vCPUs (Intel Xeon).", "r²SCAN single point with band energies, 3 runs (10 atoms, 6×6×6 k-mesh, spin-polarised): from 7 s (bands at 84 k-points) to 24 s (bands at 320 k-points) on 16 vCPUs (Intel Xeon), summing to 50 s.", "BoltzTraP2, band interpolation and Boltzmann transport (10 atoms, 13 bands, 72 irreducible k-points): 8 s on 4 vCPUs (AMD EPYC).", "Together these used 15 vCPU-minutes."]}}